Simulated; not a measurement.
{"material": "amorphous Zr₈₅La₁₅ oxynitride with 20% N", "nominal_atomic_percent": {"La": 5.45, "N": 12.73, "O": 50.91, "Zr": 30.91}, "how_its_cells_were_made": "The learned potential PET-MAD-S 1.6 cooled 6 melts of about 100 atoms (starting temperature 3800 to 4400 K) at 84 to 290 K/ps, with its pressure corrected to DFT's, to 45% of their starting temperature, and then to 300 K in a few ps. VASP, in r²SCAN+rVV10 without spin, then relaxed each glass's atoms and volume at 0 K. Springs kept the hot anions from pairing. So fast a quench leaves more disorder than a real glass has, and the composition may really crystallise or unmix.", "cell": "Number 2 of 6. One cell's values scatter about the glass's.", "atoms_in_the_cell": {"La": 6, "N": 12, "O": 49, "Zr": 29}, "structure": {"method": "A learned potential's quench, last relaxed in r²SCAN+rVV10 by our DFT code.", "cubic_cell_side_angstrom": 10.989, "positions_angstrom": {"La": [[2.05, 3.04, 8.38], [2.77, 7.62, 7.88], [0.22, 2.85, 4.72], [7.42, 3.63, 2.24], [6.57, 9.85, 10.08], [9.55, 8.18, 8.54]], "N": [[1.29, 1.41, 6.51], [4.52, 9.38, 8.32], [5.08, 2.99, 2.55], [6.39, 6.89, 1.97], [6.55, 7.03, 5.22], [8.24, 10.02, 3.4], [10.92, 9.76, 2.56], [6.38, 3.26, 10.97], [3.7, 5.49, 0.91], [2.63, 8.8, 2.3], [5.97, 4.22, 8.21], [0.6, 4.4, 10.19]], "O": [[3.99, 8.33, 5.61], [0.53, 1.28, 2.09], [4.99, 6.69, 7.33], [5.34, 9.2, 2.98], [2.71, 2.8, 1.12], [4.27, 4.24, 4.81], [9.6, 1.47, 4.03], [4.19, 2.18, 6.8], [7.23, 8.21, 8.07], [3.12, 5.36, 9.09], [9.66, 7.47, 5.94], [9.35, 2.54, 1.22], [3.7, 6.63, 3.53], [10.8, 8.93, 10.38], [0.57, 7.24, 3.95], [0.6, 6.64, 1.15], [10.11, 10.58, 8.24], [2.37, 7.86, 10.38], [4.57, 0.47, 10.15], [7.1, 0.97, 9.07], [4.02, 0.44, 1.89], [7.19, 4.25, 4.52], [9.17, 3.02, 9.21], [0.78, 4.19, 2.5], [7.12, 1.59, 3.73], [8.99, 5.39, 1.52], [4.75, 8.89, 0.19], [6.91, 1.88, 6.37], [4.85, 0.91, 4.51], [9.86, 10.34, 5.64], [8.89, 7.19, 3.48], [8.53, 5.34, 7.08], [6.15, 6.33, 10.06], [0.29, 4.26, 7.0], [1.75, 10.48, 0.36], [10.19, 5.04, 4.61], [0.28, 6.63, 8.1], [0.94, 1.75, 10.08], [1.13, 8.63, 6.11], [2.39, 6.23, 5.88], [6.73, 10.05, 5.64], [8.71, 6.04, 9.51], [4.08, 2.85, 9.63], [6.64, 0.74, 1.05], [8.21, 8.41, 10.9], [2.27, 10.44, 4.47], [1.71, 10.14, 8.58], [9.32, 0.28, 0.07], [2.43, 2.3, 3.95]], "Zr": [[6.97, 8.17, 3.48], [4.67, 1.98, 0.56], [5.74, 2.75, 4.91], [4.54, 6.16, 5.34], [6.88, 6.02, 8.13], [0.35, 6.25, 6.08], [8.27, 5.85, 5.17], [0.55, 2.92, 0.75], [10.1, 4.7, 8.74], [8.09, 2.01, 10.49], [2.02, 5.87, 10.74], [5.83, 0.16, 2.84], [8.1, 0.45, 5.21], [9.99, 8.85, 4.23], [4.92, 4.71, 10.08], [10.57, 5.83, 2.67], [2.13, 0.02, 2.43], [4.37, 7.53, 1.64], [5.71, 2.24, 8.19], [9.57, 0.4, 2.22], [0.08, 10.9, 9.98], [3.04, 1.14, 5.41], [5.7, 8.75, 6.78], [2.42, 8.27, 4.31], [0.91, 8.63, 1.07], [0.6, 10.51, 6.84], [3.37, 9.91, 10.0], [7.74, 6.63, 0.39], [3.42, 4.03, 2.69]]}}, "density": {"method": "The volume that VASP's r²SCAN+rVV10 gave after the learned potential's quench.", "known_error": "It was 4% from the measured density (root mean square) in 45 oxide glasses and dense films.", "g_per_cm3": 5.55}, "thermal_conductivity": {"method": "Calculated by the harmonic theory of Allen and Feldman, in r²SCAN+rVV10 without spin, by our plane-wave PAW DFT code. That relaxed the cell's atoms again at its volume, to 0.003 eV/Å, and found its force constants by perturbation theory, at 500 eV and Γ. They were interpolated to 4×4×4 wavevectors, with the long-ranged forces of the Born charges. A mode's diffusivity sums its couplings to the others by the heat flux, and we gave that sum's delta function a Gaussian's standard deviation of 1.1 meV, which is four spacings of the lower half of the modes. The modes have Bose–Einstein statistics, and the structure is frozen at every temperature. Anharmonicity, the long free paths of sound waves, any electrons' heat and a film's interfaces are left out.", "known_error": "It usually reads low, and it failed its check on films. For about 55 bulk oxide glasses at room temperature, it gave a median 0.8 of the measured value, and 0.65 to 1.1 for eight in ten. About a quarter of those were measured as diffusivities, which we multiplied by our own heat capacities. For 19 oxide and nitride films the median was 0.8 too, but that range was 0.5 to 1.6, and it predicted the changes between one laboratory's films no better than assuming none. In–Zn and In–Ga–Zn oxides read 0.45 to 0.75, and no oxide of Hf or Zr could be checked. Other temperatures are nearly unchecked, and the cold values can be much lower still, as Si₃N₄'s was at 100 K.", "cautions": ["Some of these results are doubtful; see the notes after them."], "at_300_k_w_per_m_k": 0.889, "along_x_y_and_z_at_300_k_w_per_m_k": [0.916, 0.849, 0.902], "by_temperature_w_per_m_k": {"100 K": 0.44, "150 K": 0.619, "200 K": 0.744, "250 K": 0.83, "300 K": 0.889, "400 K": 0.961, "500 K": 1.0, "600 K": 1.02}, "notes_on_the_results": {"cautions": ["In this cell, some interpolated modes away from Γ are imaginary, and are left out."]}}, "dielectric_response": {"method": "Perturbation theory in r²SCAN+rVV10 by our DFT code, on a shifted 2×2×2 mesh, with the ions' part from the harmonic modes at Γ. One soft mode can dominate that part in a cell.", "known_error": "These weren't themselves checked against measurements. In 356 oxide cells both constants were a median 2% above those of a method in VASP, whose static constant erred by about 25% against measured oxides. That one was 1.6 to 1.8 times too high for five of nine films with much La or Zr, and only 0.4 to 0.6 of the four highest measured constants, those of Nb₂O₅, SrTa₂O₆, LaLuO₃ and a bismuth borate.", "electronic_dielectric_constant": 5.21, "static_dielectric_constant": 32.5, "mean_born_charges_e": {"La": 4.26, "N": -3.33, "O": -2.71, "Zr": 5.07}}, "notes_on_the_results": {"remarks": ["1 of the 6 melts showed Bragg peaks at first, and ended amorphous only when cooled again, faster."]}, "run_times": ["r²SCAN+rVV10 relaxation, perturbation theory with a field and Allen–Feldman sums in our DFT code (96 atoms): 564 s on 16 vCPUs (AMD EPYC)."]}